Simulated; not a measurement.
{"material": "amorphous SiO₂/largely crystalline HfO₂ with an oxide layer of 75% V and 25% Y", "family": "dipole layers between amorphous silica and largely crystalline hafnia", "design": {"dopant": "V", "codopant": "Y", "share": 25}, "added_cations_1e14_per_cm2": {"V": 5.44, "Y": 1.81}, "method": "Learned potentials made this structure. NEP89 quenched the two films, and PET-MAD relaxed them, and then, with every mass set to 25 u, melted the middle of the stack at 5000 K, held it at 3200 K for 4.5 ps, cooled it to 1400 K in 9 ps and then to 100 K, and relaxed it. r²SCAN at 500 eV (PAW, Γ point, dipole correction) then relaxed it for up to 12 steps, towards 0.12 eV/Å. Atoms tagged 0 stayed where the potentials put them, and those tagged 2 moved as one body. The undoped stacks' and crystalline oxides' values were calculated beforehand in the DFT code, with the same PAW files. A threshold shift is the vacuum step of a blank, which is the same stack with a layer of HfO₂, less this stack's.", "check_against_measurements": "This method missed its check: for six elements, differences between mean shifts were 0.32 V off, where 0.25 was allowed and predicting no change gives 0.44. That supports a large change's direction, and not its size. The other quantities are unchecked. No measured shift was compared for V. Measured with Y alone, in other stacks: −0.14 V for 0.1 nm of its oxide, and −0.22 V for 0.7 nm (Zheng et al., IEEE Transactions on Electron Devices, 2022).", "limits": "There is no silicon channel, gate metal or fixed charge, and the layer was put at the interface by hand. The potentials have no explicit long-range electrostatics. PET-MAD's energies favour large dipoles more than r²SCAN's do, so it probably exaggerates differences between layers. The slab's free faces can set its gap. The melt's height is fixed by an assumed volume for each oxide, which the added thickness mostly repeats.", "note": "This is one small glass. Its step scatters from glass to glass by 0.6 to 1.2 V, depending on the layer, so only the mean of many is a prediction. A state's shares are as the DFT code divides it among the atoms, and another division would give other shares.", "zero_of_the_shifts": "The blank only adds HfO₂ to HfO₂, which should shift nothing, yet its vacuum step lies 0.26 ± 0.05 V from that of the stack with no layer, for an unknown cause. So the zero of these shifts is unsure by about that much, and those from the blank were mostly more negative than the measured ones.", "threshold_shift_of_all_cells_V": {"mean": -0.318, "standard_error": 0.074, "cells": 126, "mean_from_the_stack_with_no_layer": -0.05}, "r2SCAN": {"vacuum_step_hafnia_less_silica_eV": -1.737, "slab_gap_eV": 2.086, "highest_filled_state_shares": {"O": 0.95, "Si": 0.0, "Hf": 0.04, "V": 0.01, "Y": 0.0}, "lowest_empty_state_shares": {"O": 0.24, "Si": 0.0, "Hf": 0.03, "V": 0.73, "Y": 0.0}, "threshold_shift_V": -0.648, "largest_force_left_eV_per_angstrom": 0.108, "dopants": {"V": {"effective_coordination_number": 4.06, "oxygen_bond_angstrom": 1.746, "share_of_its_oxygens_on_Si": 0.22, "share_of_its_oxygens_on_Hf": 0.59}, "Y": {"effective_coordination_number": 5.36, "oxygen_bond_angstrom": 2.234, "share_of_its_oxygens_on_Si": 0.27, "share_of_its_oxygens_on_Hf": 0.27}}, "Si_O_Si_bridges": 43, "oxygens_on_one_Si": 10, "O_O_bonds": 0}, "structure_from_the_learned_potentials": {"cell_angstrom": [10.5, 10.5, 30.0], "elements": "O Si Si Si O O O Si O O O Si Si O Si O Si Si Si O Si O O Si O O O Si Si O O O O O Si O O Si O O Si O O O O Si O O Si O O O O Si O Si O O O Si Si O O Si O O O O O O O O Hf O O Hf O O O O Hf O O Hf Hf O Hf O O O Hf O Hf O O O O O Hf O Hf O O O Hf O O Hf O O Hf Hf O O Hf O O O O Hf Hf O O O O Hf O Hf O O Hf O O O Hf O O O Hf O Hf O O Hf O O O O O O O V O O O O V O O Y V O V Y V O O O O V", "tags": "11100011111001000110111001011001110001011000001100101011000001110010000121212211121221122211111221212111221211112122221122111122221211222222112111111111111111111111111111", "positions_angstrom": [[4.938, 2.317, 11.969], [4.598, 3.828, 11.508], [6.408, 7.377, 9.22], [1.159, 3.825, 6.05], [6.919, 7.622, 6.065], [6.469, 1.469, 6.287], [10.426, 4.187, 10.005], [9.42, 3.63, 11.155], [8.006, 2.191, 16.483], [6.997, 0.717, 10.998], [0.652, 7.773, 12.073], [8.874, 3.632, 6.375], [10.361, 4.846, 8.55], [6.027, 0.298, 13.289], [3.841, 4.795, 5.854], [1.033, 4.197, 7.636], [7.846, 0.888, 6.964], [8.152, 1.242, 10.01], [4.132, 9.28, 10.142], [4.77, 3.497, 5.454], [7.2, 5.601, 11.582], [9.677, 0.74, 10.166], [2.002, 3.313, 18.95], [8.081, 8.376, 6.949], [1.217, 0.791, 8.286], [8.626, 4.907, 11.774], [1.856, 8.238, 7.467], [0.504, 7.082, 13.562], [0.426, 10.492, 9.483], [8.982, 2.022, 6.669], [10.392, 9.069, 8.919], [6.004, 4.573, 11.572], [5.429, 8.341, 10.028], [4.034, 6.01, 14.839], [2.26, 1.358, 7.184], [3.602, 4.779, 7.453], [3.718, 9.927, 8.677], [5.85, 10.17, 14.758], [2.317, 4.683, 5.261], [8.264, 2.822, 10.317], [5.625, 0.852, 11.844], [7.567, 8.204, 8.509], [1.594, 2.268, 6.035], [10.159, 4.002, 5.424], [4.715, 6.122, 5.532], [6.066, 3.047, 6.338], [3.586, 4.612, 12.493], [4.471, 10.494, 11.124], [0.318, 7.854, 7.943], [0.245, 6.421, 8.716], [1.327, 10.186, 10.785], [8.157, 9.908, 6.408], [3.008, 8.334, 10.857], [4.162, 3.597, 8.395], [10.18, 2.904, 12.349], [3.026, 5.118, 13.947], [7.372, 3.883, 5.813], [3.384, 2.216, 7.996], [7.768, 0.681, 8.55], [3.17, 9.232, 7.301], [5.41, 7.195, 6.542], [4.045, 3.881, 9.975], [7.18, 6.407, 10.214], [1.763, 8.939, 11.72], [5.585, 6.609, 8.057], [2.811, 0.039, 6.407], [9.623, 6.29, 13.95], [9.612, 7.793, 6.822], [8.996, 4.578, 7.698], [4.389, 8.449, 6.61], [5.712, 3.369, 7.91], [1.678, 5.994, 13.696], [4.214, 0.116, 24.31], [9.89, 3.621, 18.905], [5.686, 0.117, 22.925], [3.215, 0.05, 20.657], [2.921, 8.874, 24.682], [8.206, 7.115, 22.731], [5.251, 8.672, 14.719], [7.082, 8.901, 21.016], [0.746, 1.864, 19.216], [8.209, 3.616, 22.732], [6.901, 1.615, 20.916], [4.214, 3.617, 24.313], [6.798, 5.369, 23.217], [2.134, 0.328, 18.963], [8.696, 3.698, 20.641], [5.681, 7.118, 22.923], [0.115, 1.866, 24.733], [0.114, 8.868, 24.736], [5.244, 7.139, 15.946], [7.134, 7.151, 19.064], [6.078, 5.413, 19.136], [2.336, 1.273, 14.256], [2.13, 5.405, 21.053], [2.96, 0.118, 22.724], [5.362, 8.865, 24.738], [4.772, 3.983, 19.817], [9.466, 3.616, 24.313], [4.91, 10.496, 19.28], [1.547, 5.371, 23.211], [1.782, 1.849, 21.11], [7.108, 3.542, 19.359], [9.617, 5.38, 20.954], [1.551, 1.868, 23.21], [0.43, 7.12, 22.92], [10.116, 1.498, 17.579], [6.801, 1.867, 23.218], [1.713, 7.755, 18.888], [3.01, 2.058, 16.721], [5.64, 8.57, 19.462], [6.448, 3.547, 16.365], [5.686, 3.618, 22.926], [2.2, 9.674, 16.048], [1.55, 8.869, 23.209], [0.435, 0.118, 22.919], [0.112, 5.368, 24.736], [5.359, 5.368, 24.739], [7.819, 10.433, 18.611], [2.95, 3.583, 20.606], [9.464, 7.117, 24.313], [8.212, 0.111, 22.732], [9.652, 8.894, 20.256], [5.531, 2.204, 17.955], [7.078, 5.44, 21.041], [8.324, 0.082, 20.522], [2.958, 3.619, 22.729], [9.468, 0.114, 24.312], [8.172, 5.369, 24.686], [8.175, 1.869, 24.688], [8.735, 0.18, 16.832], [2.918, 5.373, 24.682], [4.898, 8.401, 17.497], [10.364, 3.753, 16.002], [6.799, 8.867, 23.216], [2.954, 7.126, 22.727], [0.433, 3.619, 22.92], [2.922, 1.87, 24.681], [4.211, 7.119, 24.311], [5.362, 1.867, 24.739], [2.8, 7.276, 20.573], [5.611, 5.282, 17.141], [8.172, 8.866, 24.689], [8.524, 7.003, 20.6], [0.491, 8.304, 14.633], [7.234, 10.187, 15.603], [7.051, 6.574, 12.897], [4.239, 8.76, 20.884], [7.435, 4.488, 14.686], [4.289, 1.89, 20.741], [7.266, 6.99, 15.55], [1.295, 9.891, 14.703], [4.579, 6.681, 19.638], [2.495, 3.738, 14.654], [2.181, 9.528, 13.166], [9.719, 6.838, 18.782], [7.923, 6.049, 14.326], [10.413, 0.442, 14.976], [9.583, 1.708, 20.551], [0.537, 2.58, 14.245], [5.672, 2.321, 19.65], [1.802, 8.976, 21.165], [0.047, 8.252, 18.786], [3.769, 10.491, 17.391], [3.534, 2.173, 15.189], [10.06, 9.181, 17.441], [5.033, 3.124, 15.045], [4.703, 0.604, 15.488], [8.123, 4.568, 17.237], [9.32, 3.36, 17.233]]}, "structure_after_r2SCAN": {"cell_angstrom": [10.5, 10.5, 30.0], "elements": "O Si Si Si O O O Si O O O Si Si O Si O Si Si Si O Si O O Si O O O Si Si O O O O O Si O O Si O O Si O O O O Si O O Si O O O O Si O Si O O O Si Si O O Si O O O O O O O O Hf O O Hf O O O O Hf O O Hf Hf O Hf O O O Hf O Hf O O O O O Hf O Hf O O O Hf O O Hf O O Hf Hf O O Hf O O O O Hf Hf O O O O Hf O Hf O O Hf O O O Hf O O O Hf O Hf O O Hf O O O O O O O V O O O O V O O Y V O V Y V O O O O V", "tags": "11100011111001000110111001011001110001011000001100101011000001110010000121212211121221122211111221212111221211112122221122111122221211222222112111111111111111111111111111", "positions_angstrom": [[4.902, 2.32, 11.975], [4.648, 3.845, 11.497], [6.417, 7.369, 9.212], [1.159, 3.825, 6.05], [6.919, 7.622, 6.065], [6.469, 1.469, 6.287], [10.468, 4.186, 10.0], [9.462, 3.634, 11.144], [8.134, 2.281, 16.475], [6.995, 0.769, 10.97], [0.692, 7.811, 12.073], [8.874, 3.632, 6.375], [10.361, 4.846, 8.55], [6.097, 0.341, 13.256], [3.841, 4.795, 5.854], [1.033, 4.197, 7.636], [7.846, 0.888, 6.964], [8.168, 1.259, 9.996], [4.162, 9.282, 10.129], [4.77, 3.497, 5.454], [7.247, 5.587, 11.553], [9.679, 0.731, 10.17], [2.162, 3.463, 18.89], [8.081, 8.376, 6.949], [1.217, 0.791, 8.286], [8.686, 4.923, 11.766], [1.856, 8.238, 7.467], [0.583, 7.116, 13.556], [0.426, 10.493, 9.473], [8.982, 2.022, 6.669], [10.392, 9.069, 8.919], [6.098, 4.506, 11.584], [5.453, 8.338, 10.03], [4.123, 6.076, 14.816], [2.26, 1.358, 7.184], [3.602, 4.779, 7.453], [3.718, 9.927, 8.677], [5.98, 10.237, 14.736], [2.317, 4.683, 5.261], [8.308, 2.838, 10.297], [5.635, 0.879, 11.824], [7.567, 8.204, 8.509], [1.594, 2.268, 6.035], [10.159, 4.002, 5.424], [4.715, 6.122, 5.532], [6.066, 3.047, 6.338], [3.68, 4.697, 12.467], [4.497, 10.493, 11.114], [0.318, 7.854, 7.943], [0.245, 6.421, 8.716], [1.344, 10.201, 10.77], [8.157, 9.908, 6.408], [3.033, 8.341, 10.843], [4.162, 3.597, 8.395], [10.229, 2.894, 12.324], [3.12, 5.179, 13.922], [7.372, 3.883, 5.813], [3.384, 2.216, 7.996], [7.768, 0.681, 8.55], [3.17, 9.232, 7.301], [5.41, 7.195, 6.542], [4.079, 3.899, 9.975], [7.184, 6.361, 10.172], [1.8, 8.961, 11.694], [5.585, 6.609, 8.057], [2.811, 0.039, 6.407], [9.689, 6.357, 13.916], [9.612, 7.793, 6.822], [8.996, 4.578, 7.698], [4.389, 8.449, 6.61], [5.712, 3.369, 7.91], [1.759, 6.031, 13.676], [4.401, 0.272, 24.246], [10.022, 3.73, 18.814], [5.873, 0.273, 22.861], [3.382, 0.208, 20.598], [3.108, 9.03, 24.618], [8.394, 7.271, 22.667], [5.368, 8.742, 14.704], [7.253, 9.064, 20.97], [0.918, 2.005, 19.145], [8.397, 3.772, 22.668], [7.103, 1.808, 20.84], [4.401, 3.773, 24.249], [6.985, 5.525, 23.152], [2.282, 0.454, 18.915], [8.825, 3.808, 20.546], [5.868, 7.274, 22.859], [0.302, 2.022, 24.669], [0.302, 9.024, 24.671], [5.327, 7.213, 15.92], [7.309, 7.293, 19.02], [6.216, 5.572, 19.1], [2.507, 1.301, 14.234], [2.306, 5.562, 20.993], [3.148, 0.274, 22.66], [5.549, 9.021, 24.674], [4.937, 4.115, 19.759], [9.653, 3.772, 24.249], [5.083, 10.66, 19.226], [1.735, 5.527, 23.147], [1.953, 2.008, 21.041], [7.261, 3.686, 19.214], [9.756, 5.482, 20.868], [1.738, 2.025, 23.146], [0.617, 7.276, 22.856], [10.278, 1.577, 17.532], [6.988, 2.023, 23.154], [1.91, 7.911, 18.798], [3.117, 2.121, 16.689], [5.821, 8.736, 19.415], [6.592, 3.657, 16.322], [5.873, 3.774, 22.862], [2.375, 9.679, 16.017], [1.737, 9.025, 23.144], [0.622, 0.274, 22.855], [0.3, 5.524, 24.672], [5.546, 5.524, 24.675], [7.959, 10.552, 18.576], [3.112, 3.739, 20.537], [9.651, 7.273, 24.248], [8.399, 0.267, 22.668], [9.825, 9.032, 20.19], [5.65, 2.332, 17.898], [7.244, 5.565, 20.972], [8.516, 0.218, 20.472], [3.146, 3.775, 22.665], [9.656, 0.27, 24.248], [8.36, 5.525, 24.622], [8.362, 2.025, 24.623], [8.871, 0.29, 16.797], [3.106, 5.529, 24.618], [5.05, 8.51, 17.468], [10.544, 3.763, 15.911], [6.987, 9.023, 23.152], [3.142, 7.282, 22.662], [0.621, 3.775, 22.856], [3.11, 2.026, 24.617], [4.398, 7.275, 24.247], [5.55, 2.023, 24.674], [2.97, 7.429, 20.506], [5.773, 5.397, 17.113], [8.36, 9.022, 24.625], [8.702, 7.129, 20.533], [0.629, 8.32, 14.648], [7.387, 10.272, 15.546], [7.098, 6.611, 12.834], [4.404, 8.923, 20.818], [7.507, 4.536, 14.593], [4.461, 2.042, 20.694], [7.337, 7.054, 15.475], [1.43, 9.902, 14.693], [4.742, 6.838, 19.603], [2.622, 3.781, 14.613], [2.247, 9.575, 13.127], [9.919, 6.956, 18.749], [7.985, 6.106, 14.257], [10.575, 0.487, 14.941], [9.763, 1.832, 20.491], [0.691, 2.584, 14.168], [5.833, 2.447, 19.577], [1.97, 9.125, 21.096], [0.233, 8.381, 18.726], [3.893, 10.554, 17.348], [3.669, 2.238, 15.166], [10.195, 9.273, 17.383], [5.153, 3.219, 15.048], [4.859, 0.686, 15.483], [8.323, 4.695, 17.057], [9.473, 3.452, 17.142]]}, "run_times": ["melt and quench of 2 cells with the learned potential PET-MAD, 64 runs (170 atoms): 2,615 to 6,395 s each on 4 vCPUs (AMD EPYC, Intel Xeon).", "r²SCAN relaxation, 128 runs (170 atoms): 99 to 728 s each on 16 vCPUs (AMD EPYC, Intel Xeon).", "HSE06 single point, 4 runs (170 atoms): 606 to 1,028 s each on 16 vCPUs (AMD EPYC, Intel Xeon)."]}